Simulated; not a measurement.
{"layers_of": "CH3", "formula": "CH3", "series": "Only the coverage changes.", "face": "NiSi₂(111)", "about": "Part of a network of reactions for the thermal atomic layer deposition of NiSi2 on itself. The slab was cut from the crystal at rev-vdW-DF2's lattice (a = 5.437 Å), and is 10.9 Å thick, with its lowest 50% of atoms held and Si outermost. In rev-vdW-DF2 it had the lowest surface energy of 18 endings of 9 low-index faces that aren't polar, each in its smallest cell, at chemical potentials midway between those of the film's equilibria with its two neighbouring solids. In rev-vdW-DF2's tests of this slab with Cl, CO and an adatom, a finer k-mesh than the energies' moved an energy of adsorption by up to 0.02 eV (2.5%), a wider cell (where the site was the same) by 0.009 eV (1.1%), and more held layers by 0.01 eV (1.2%), where the percentages are of those energies' mean size.", "method": "Plane-wave PAW DFT in our DFT code. rev-vdW-DF2 made the structures and vibrations, from starts that learned potentials proposed, and r²SCAN+rVV10, optB88-vdW and RPBE are single points on those structures. optB88-vdW is close kin to rev-vdW-DF2, so their agreement shows little. RPBE has no dispersion, so it binds large fragments too weakly, to the slab and to each other. A star marks what is adsorbed. Energies are electronic, with no zero-point energy unless they say so. PET-MAD ran with D3 dispersion. The slab is Ni36Si72, with its lowest 54 atoms held, in a cell of 1.15 nm² by 27.5 Å, with a dipole correction. Its k-mesh is 2×2 shifted for structures and 3×3 shifted for energies, which are extrapolated from a Gaussian smearing of 0.2 eV. Each energy had a search for lower electronic states. rev-vdW-DF2's also tested for a magnet, and the other methods have spin only where it found one. Each layer is the lowest that was found with every copy whole and touching the slab, and with no atom of the slab over about 1.8 Å from its site. It has to repeat with the cell, so an order that doesn't fit is missed. Copies may not come within bonding distance, of about 1.25 single bonds, except by metal, Si or B atoms, or as bare P. Nothing here tests a layer against breaking up, or against a compound of the film.", "known_errors": ["Against 9 binding energies of H, O and small molecules on Ru, Rh and Ir, derived from measurements, the mean absolute error was 0.33 eV (29% of the mean size) in rev-vdW-DF2, 0.49 (43%) in r²SCAN+rVV10, 0.33 (29%) in optB88-vdW and 0.29 (25%) in RPBE. In rev-vdW-DF2, all of them were too strong. RPBE's error is mostly that of NH₃ and two alkanes, which it binds too weakly or not at all. In rev-vdW-DF2, 7 differences between them of over 0.2 eV (0.61 on average) were 25% off, and 100% had the right sign. So rev-vdW-DF2 missed our pass mark (0.2 eV and 25%, with differences under 50% off and 85% right in sign). Trends between faces are barely tested. No measured case had a halogen, a precursor or a large ligand, or was on Mo or a compound.", "Against the 7 densest layers seen in vacuum on Ru and Rh, the mean absolute error was 0.10 of a layer (17% of the mean size) in rev-vdW-DF2, 0.14 (23%) in r²SCAN+rVV10, 0.10 (17%) in optB88-vdW and 0.08 (14%) in RPBE. Ours end where one more molecule binds by under 30 kT, partly at assumed temperatures, and Cl's and Br's were 56% and 31% too dense in rev-vdW-DF2, though slow sticking may limit the measured ones. Against 2 measured falls of binding with coverage on Ru, the mean absolute error was 0.18 eV (41% of the mean size) in rev-vdW-DF2, 0.15 (34%) in r²SCAN+rVV10, 0.18 (40%) in optB88-vdW and 0.07 (16%) in RPBE. So rev-vdW-DF2 met our pass mark (20% in the layers, and 0.2 eV and 50% in the falls). No measured case was of a large ligand, or on Mo or a compound.", "For 42 random fragments and faces, a search twice as long from another seed differed by 0.010 eV a copy on average over 216 counts (4% of their mean change with coverage), and 0.24 at worst, where no atom of the slab had moved by over 0.8 Å. Where one had, it was 0.037 eV a copy on average over 69 counts (11% of their mean change with coverage), and 0.23 at worst.", "In 54 random cases with no spin in the narrower cells, VASP's r²SCAN+rVV10 gave the changes in a copy's mean energy with coverage within 0.011 eV of this program's on average (2.4% of their mean size), and 0.05 eV at worst."], "search": "At each count the learned potential PET-MAD began 64 to 96 relaxations, of ordered and random arrangements and of changes to the lowest. Another learned potential also ranked the lowest, with short anneals. DFT relaxed up to 4 of each count, and a lower one may exist.", "reaction": "CH3(g) → CH3*", "how_to_read": "A further copy's energy is the mean for those added since the row before. Structures have z from the clean slab's highest atom, and leave out H. Distances between copies leave out H. Only the last listed copy vibrates, with everything else still, and it needn't be a typical one.", "clean_face_in_rev-vdW-DF2": {"sides_Å": [[11.53, 0.0], [-5.77, 9.99]], "repeats_of_its_smallest_cell": 9, "work_function_eV": 4.74, "highest_atoms_Å": "Si 0.06 2.19 -1.44; Si -1.87 5.52 -1.44; Si -3.79 8.85 -1.44; Si 3.90 2.19 -1.44; Si 1.98 5.52 -1.44; Si 0.06 8.85 -1.44; Si 7.75 2.19 -1.44; Si 5.82 5.52 -1.44; Si 3.90 8.85 -1.44; Ni 1.98 1.08 -0.72; Ni 0.06 4.41 -0.73; Ni -1.87 7.74 -0.72; Ni 5.82 1.08 -0.72; Ni 3.90 4.41 -0.72; Ni 1.98 7.74 -0.72; Ni 9.67 1.08 -0.72; Ni 7.75 4.41 -0.72; Ni 5.82 7.74 -0.72; Si 5.82 9.96 0.00; Si 9.67 3.30 0.00; Si 7.75 6.63 0.00; Si -1.87 9.96 0.00; Si 1.98 3.30 0.00; Si 0.06 6.63 0.00; Si 1.98 9.96 0.00; Si 5.82 3.30 0.00; Si 3.90 6.63 0.00"}, "layers": [{"copies": 1, "per_nm²": 0.9, "each_further_copy_eV": {"rev-vdW-DF2": -2.7, "r²SCAN+rVV10": -2.71, "optB88-vdW": -2.69, "RPBE": -2.29, "range": "0.42 eV, 16% of their mean size (0.02 eV without RPBE)", "signs": "agree"}, "in_rev-vdW-DF2": {"copies_by_their_bonds": {"C to 1 Si": 1}, "bonds_to_the_slab_Å": {"C–Si": "1.89"}, "mean_bader_charge_e": -0.62, "work_function_eV": 4.59, "largest_move_of_a_slab_atom_Å": 0.05, "the_last_copy's_wavenumbers_cm-1": "115 123 181 533 733 735 1208 1381 1382 2923 3013 3014", "structure_Å": "C 3.89 6.63 1.92"}}, {"copies": 4, "per_nm²": 3.5, "each_further_copy_eV": {"rev-vdW-DF2": -2.6, "r²SCAN+rVV10": -2.58, "optB88-vdW": -2.59, "RPBE": -2.15, "range": "0.45 eV, 18% of their mean size (0.02 eV without RPBE)", "signs": "agree"}, "mean_of_all_copies_eV": {"rev-vdW-DF2": -2.63, "r²SCAN+rVV10": -2.61, "optB88-vdW": -2.61, "RPBE": -2.19}, "in_rev-vdW-DF2": {"copies_by_their_bonds": {"C to 1 Si": 4}, "bonds_to_the_slab_Å": {"C–Si": "1.90"}, "to_the_nearest_other_copy_Å": "3.97 to 3.99", "mean_bader_charge_e": -0.63, "work_function_eV": 4.28, "largest_move_of_a_slab_atom_Å": 0.11, "the_last_copy's_wavenumbers_cm-1": "138 142 176 522 726 734 1206 1384 1387 2934 3014 3024", "structure_Å": "C 3.89 6.73 1.95; C 5.92 3.31 1.94; C -1.87 9.86 1.94; C 1.86 3.32 1.93"}}, {"copies": 6, "per_nm²": 5.2, "each_further_copy_eV": {"rev-vdW-DF2": -2.49, "r²SCAN+rVV10": -2.43, "optB88-vdW": -2.5, "RPBE": -2.02, "range": "0.48 eV, 20% of their mean size (0.07 eV without RPBE)", "signs": "agree"}, "mean_of_all_copies_eV": {"rev-vdW-DF2": -2.58, "r²SCAN+rVV10": -2.55, "optB88-vdW": -2.58, "RPBE": -2.13}, "in_rev-vdW-DF2": {"copies_by_their_bonds": {"C to 1 Si": 6}, "bonds_to_the_slab_Å": {"C–Si": "1.90"}, "to_the_nearest_other_copy_Å": "3.84", "mean_bader_charge_e": -0.63, "work_function_eV": 4.17, "largest_move_of_a_slab_atom_Å": 0.08, "the_last_copy's_wavenumbers_cm-1": "136 139 167 519 726 726 1199 1388 1389 2934 3021 3022", "structure_Å": "C 11.59 -0.03 1.96; C 7.75 -0.03 1.96; C 0.06 6.63 1.96; C 1.98 3.29 1.96; C 7.75 6.62 1.96; C 5.83 3.30 1.96"}}, {"copies": 9, "per_nm²": 7.8, "each_further_copy_eV": {"rev-vdW-DF2": -2.44, "r²SCAN+rVV10": -2.43, "optB88-vdW": -2.43, "RPBE": -1.83, "range": "0.61 eV, 27% of their mean size (0.01 eV without RPBE)", "signs": "agree"}, "mean_of_all_copies_eV": {"rev-vdW-DF2": -2.54, "r²SCAN+rVV10": -2.51, "optB88-vdW": -2.53, "RPBE": -2.03}, "in_rev-vdW-DF2": {"copies_by_their_bonds": {"C to 1 Si": 9}, "bonds_to_the_slab_Å": {"C–Si": "1.91"}, "to_the_nearest_other_copy_Å": "3.84", "mean_bader_charge_e": -0.63, "work_function_eV": 3.87, "largest_move_of_a_slab_atom_Å": 0.12, "the_last_copy's_wavenumbers_cm-1": "172 173 181 510 718 719 1196 1401 1402 2948 3030 3032", "structure_Å": "C 7.73 -0.02 1.95; C -3.81 6.64 1.95; C 5.80 3.31 1.95; C -5.73 9.97 1.95; C 0.04 6.64 1.95; C -1.88 3.31 1.95; C 3.88 6.64 1.95; C 1.96 3.31 1.95; C 3.88 -0.02 1.95"}}, {"copies": 10, "per_nm²": 8.7, "mean_of_all_copies_eV": {"rev-vdW-DF2": -2.32, "r²SCAN+rVV10": -2.28, "optB88-vdW": -2.32, "RPBE": -1.78}, "in_rev-vdW-DF2": {"copies_by_their_bonds": {"C to 1 Si": 10}, "bonds_to_the_slab_Å": {"C–Si": "1.89 to 1.92"}, "to_the_nearest_other_copy_Å": "2.71 to 3.75", "mean_bader_charge_e": -0.64, "work_function_eV": 3.88, "largest_move_of_a_slab_atom_Å": 1.04, "the_last_copy's_wavenumbers_cm-1": "189 203 285 511 713 717 1201 1398 1407 2962 3044 3063", "structure_Å": "C 2.00 2.84 1.94; C 7.67 0.02 1.96; C -3.98 6.55 1.87; C -0.77 7.04 1.69; C 5.83 3.32 1.94; C 4.26 6.96 1.94; C -1.92 3.26 1.96; C 3.94 0.07 1.87; C 1.53 5.79 2.39; C -5.75 10.04 1.88"}}, {"copies": 11, "per_nm²": 9.5, "mean_of_all_copies_eV": {"rev-vdW-DF2": -2.15, "r²SCAN+rVV10": -2.09, "optB88-vdW": -2.15, "RPBE": -1.56}, "in_rev-vdW-DF2": {"copies_by_their_bonds": {"C to 1 Si": 11}, "bonds_to_the_slab_Å": {"C–Si": "1.89 to 1.93"}, "to_the_nearest_other_copy_Å": "2.66 to 3.64", "mean_bader_charge_e": -0.64, "work_function_eV": 3.86, "largest_move_of_a_slab_atom_Å": 1.12, "the_last_copy's_wavenumbers_cm-1": "178 224 284 497 715 736 1202 1402 1409 2964 3038 3063", "structure_Å": "C 0.96 6.96 1.58; C 7.29 5.68 1.50; C 11.30 0.22 1.91; C 5.60 3.17 1.86; C 7.74 0.06 1.81; C -3.82 8.24 2.49; C 1.96 3.27 1.98; C -1.23 5.84 2.59; C 4.34 0.05 1.94; C 9.46 3.00 1.89; C 4.06 6.76 1.94"}}, {"copies": 12, "per_nm²": 10.4, "mean_of_all_copies_eV": {"rev-vdW-DF2": -1.99, "r²SCAN+rVV10": -1.94, "optB88-vdW": -1.96, "RPBE": -1.35}, "in_rev-vdW-DF2": {"copies_by_their_bonds": {"C to 1 Si": 9, "C to 1 Ni": 3}, "bonds_to_the_slab_Å": {"C–Ni": "2.05", "C–Si": "1.90"}, "to_the_nearest_other_copy_Å": "2.90", "mean_bader_charge_e": -0.54, "work_function_eV": 3.72, "largest_move_of_a_slab_atom_Å": 0.27, "the_last_copy_is_bonded": "C to 1 Ni", "the_last_copy's_wavenumbers_cm-1": "330 331 406 466 699 701 1180 1429 1431 3036 3115 3116", "structure_Å": "C 0.63 6.30 1.82; C 7.16 6.30 1.82; C 3.90 0.64 1.82; C -1.87 3.97 1.82; C 1.40 9.63 1.82; C -5.14 9.63 1.82; C 1.40 2.97 1.82; C 3.90 7.30 1.82; C 3.89 4.41 1.59; C 9.66 1.08 1.59; C 6.39 2.97 1.82; C -1.87 7.74 1.59"}}], "denser_layers": "With 13 copies PET-MAD's relaxations left no such layer: one of the slab's atoms left its site (31 starts); a copy broke up (1 start). DFT didn't try that count. So the last row is where the search ended, and a real layer may saturate before or after it.", "whether_the_methods_agree_on_further_copies": {"margin_eV": 0.05, "on_each_member's_sign": {"agree": 4, "disagree": 0}, "on_each_pair's_order": {"agree": 5, "disagree": 0, "too_close_to_tell": 1}}, "doubts": ["Some of these results are doubtful; see the notes after them."], "notes_on_the_results": {"doubts": ["With 10, 11 in the cell, atoms of the slab move by up to 1.1 Å, which the listed structures don't show. So those energies include a lifting of atoms or a rebuilding of the face, which wasn't searched for itself. They can lie several eV a cell above the lowest, so no further copy's energy is listed between such a row and the next."]}, "run_times": ["a search for a fragment's layers with the learned potential PET-MAD (180 atoms): 7,710 s on 16 vCPUs (AMD EPYC).", "anneals by molecular dynamics, and relaxations with a learned potential, and not DFT, 7 runs (112 to 156 atoms): 77 to 101 s each on one shared H100.", "relaxations with a learned potential, and not DFT, 7 runs (112 to 156 atoms): 1 to 2 s each on one shared H100.", "rev-vdW-DF2 relaxation of a slab in our DFT code, 27 runs (108 to 156 atoms): 33 to 372 s each on 16 vCPUs (AMD EPYC).", "rev-vdW-DF2 single point on a slab in our DFT code, with a search for lower electronic states, 9 runs (108 to 156 atoms): 26 to 512 s each on 16 vCPUs (AMD EPYC).", "r²SCAN+rVV10 single point on a slab in our DFT code, with a search for lower electronic states, 8 runs (108 to 156 atoms): 128 to 261 s each on 16 vCPUs (AMD EPYC).", "optB88-vdW single point on a slab in our DFT code, with a search for lower electronic states, 8 runs (108 to 156 atoms): 47 to 92 s each on 16 vCPUs (AMD EPYC).", "RPBE single point on a slab in our DFT code, with a search for lower electronic states, 8 runs (108 to 156 atoms): 45 to 87 s each on 16 vCPUs (AMD EPYC).", "rev-vdW-DF2 force constants of an adsorbate by finite differences in our DFT code, 7 runs (112 to 156 atoms): 447 to 659 s each on 16 vCPUs (AMD EPYC)."]}